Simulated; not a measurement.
{"formula": "CsCuCrTe2Se", "space_group": "P2_1/m", "property": "magnetic ground state among collinear orders", "method": {"name": "r²SCAN+rVV10", "program": "dft", "known_error": "On metals of V to Ni other than oxides and halides in our tests, it told rightly whether a magnet has a net moment or is an antiferromagnet in 82 of 96, made strong magnets' net moments 14% too large on average, and gave moments to 13 of 22 that have no magnetic order. Its competing phases and elements may have used any of our builds. Put on one zero, their energies agreed within 0.13 meV per atom in nine of ten, but about one magnetic run in fifty ended in another state."}, "notes": ["The moments are spins alone, and a site's is that within a sphere whose radius is about 0.4 of its atom's shortest bond.", "A label such as Te1 counts that element's sites, in the structure's order.", "The values with spin–orbit coupling rest on a further run, with no atom moved and the spins started along c. All the others leave it out.", "The polarisation is averaged over about 0.1 eV.", "Moments that are too large can reverse the polarisation's sign, as they do in iron.", "In our tests, without rVV10, r²SCAN made most magnetic metals' net moments too large, a few by over half. A weak moment can be several times too large, and even a large one may not be real.", "Without a U, r²SCAN+rVV10 can turn an insulating sulfide or selenide with moments into a metal, as r²SCAN did GaV₄S₈ in our tests, though most such metals had no gap in HSE06 either."], "caution": "Some of these results are doubtful; see the notes after them.", "structure": {"cell": {"a": 9.617, "b": 3.876, "c": 10.54, "beta": 118.37}, "sites": [["Cs", "2e", 0.0337, 0.25, 0.2286], ["Cu", "2e", 0.5253, 0.25, 0.5973], ["Cr", "2e", 0.4691, 0.25, 0.1532], ["Te", "2e", 0.3364, 0.25, 0.8594], ["Te", "2e", 0.6724, 0.25, 0.4457], ["Se", "2e", 0.7068, 0.25, 0.8506]], "relaxed_in": "r²SCAN+rVV10", "starting_structure": "a calculated one from the Open Quantum Materials Database"}, "values": {"magnetic_order": "ferromagnetic", "kind_of_order_is_decided_in_this_method": false, "net_moment_μB_per_formula_unit": 2.72, "magnetisation_T": 0.18, "site_moments_μB": {"Cu": -0.04, "Cr": 2.96, "Te1": -0.16, "Te2": -0.06, "Se": -0.08}, "spin_polarisation_at_fermi_level_percent": 33, "with_spin_orbit": {"sizes_of_spin_moments_μB": {"Cr": 2.97, "Te": {"from": 0.06, "to": 0.16}}, "net_spin_moment_μB_per_formula_unit": 2.74}, "without_it_on_the_same_k_points": {"sizes_of_spin_moments_μB": {"Cr": 2.96, "Te": {"from": 0.06, "to": 0.16}}, "net_spin_moment_μB_per_formula_unit": 2.73}, "list_of_orders": [{"order": "parallel spins", "energy_meV_per_magnetic_atom": 0}, {"order": "spins opposed in none of the Cr–Cr pairs at 3.88 Å, none at 4.05 Å, none at 7.31 Å and all at 8.24 Å", "energy_meV_per_magnetic_atom": 0.4}, {"order": "spins opposed in none of the Cr–Cr pairs at 3.88 Å, none at 4.05 Å, all at 7.31 Å and all at 8.24 Å", "energy_meV_per_magnetic_atom": 12.4}, {"order": "spins opposed in none of the Cr–Cr pairs at 3.88 Å, none at 4.05 Å, all at 7.31 Å and none at 8.24 Å", "energy_meV_per_magnetic_atom": 14.0}, {"order": "spins opposed in all of the Cr–Cr pairs at 3.88 Å, half at 4.05 Å, half at 7.31 Å and half at 8.24 Å", "energy_meV_per_magnetic_atom": 70}]}, "ground_state": {"method": "r²SCAN+rVV10", "program": "dft", "energy_above_hull_meV_per_atom": 36}, "notes_on_the_results": {"notes": ["By their coarse meshes of k-points, the list's energies can be several meV off.", "The magnetic order is undecided, since the lowest states are too close to rank with confidence. One of them has opposed spins and no net moment, and the values are for another.", "This is the lowest state found from ten collinear starts. The list's distances and energies, per Cr, are from rougher runs with fewer k-points, on the structure relaxed from parallel spins. With the full k-points, and relaxed only where that promised a gain, the best other state lies 0.4 meV per Cr higher. The list leaves out further states, from +41 up."]}}